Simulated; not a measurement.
{"formula": "C15H12O5", "space_group": "P-1", "property": "band gap", "method": {"name": "HSE06, without phonons or spin–orbit coupling, but for the values that name the coupling", "program": "dft", "known_error": ""}, "notes": ["HSE06's band edges were sought on its k-mesh, at points where the ground state's bands lie at or near their edges, and where its own levels pointed to a narrower gap. So a place that symmetry doesn't fix is usually taken from those bands, and is only rough.", "Coordinates of k are in the reciprocal axes of the conventional cell."], "values": {"band_gap_eV": 3.24, "gap_type": "indirect", "valence_top_at": "zone-boundary point k = (−0.5, 0.5, 0.5)", "conduction_bottom_at": "Γ", "least_direct_gap_eV": 3.27, "least_direct_gap_at": "near k = (0.09, −0.08, 0.38)", "band_gap_with_spin_orbit_eV": 3.24}, "structure": {"cell": {"a": 7.255, "b": 7.755, "c": 11.505, "alpha": 95.25, "beta": 95.29, "gamma": 115.59}, "sites": [["C", "2i", -0.0011, 0.2258, 0.4703], ["C", "2i", 0.1876, 0.147, 0.1271], ["C", "2i", 0.1876, 0.1475, 0.2478], ["C", "2i", 0.1989, 0.3115, 0.3186], ["C", "2i", 0.2104, 0.3107, 0.0791], ["C", "2i", 0.216, 0.4727, 0.2688], ["C", "2i", 0.2279, 0.4799, 0.1467], ["C", "2i", 0.2513, 0.4514, 0.9048], ["C", "2i", 0.2625, 0.4266, 0.7848], ["C", "2i", 0.2604, 0.6479, 0.0902], ["C", "2i", 0.2743, 0.6266, 0.9641], ["C", "2i", 0.2978, 0.5797, 0.7228], ["C", "2i", 0.3102, 0.7797, 0.8991], ["C", "2i", 0.3218, 0.7568, 0.7802], ["C", "2i", 0.4181, 0.7518, 0.4035], ["H", "2i", 0.0167, 0.2225, 0.5647], ["H", "2i", 0.0821, 0.6877, 0.5498], ["H", "2i", 0.088, 0.922, 0.5762], ["H", "2i", 0.18, 0.023, 0.0719], ["H", "2i", 0.2016, 0.9056, 0.2466], ["H", "2i", 0.2431, 0.2877, 0.7429], ["H", "2i", 0.3081, 0.5614, 0.6294], ["H", "2i", 0.3305, 0.9166, 0.9447], ["H", "2i", 0.3534, 0.8775, 0.7318], ["H", "2i", 0.3946, 0.8503, 0.4673], ["H", "2i", 0.4818, 0.1654, 0.6572], ["H", "2i", 0.4888, 0.6729, 0.4492], ["O", "2i", 0.1806, -0.0001, 0.3017], ["O", "2i", 0.202, 0.3135, 0.4377], ["O", "2i", 0.2178, 0.2965, 0.961], ["O", "2i", 0.2182, 0.6238, 0.3403], ["O", "2i", 0.2795, 0.8048, 0.141]], "relaxed_in": "r²SCAN+rVV10", "starting_structure": "a measured one from the Crystallography Open Database"}, "ground_state": {"method": "r²SCAN+rVV10", "program": "dft", "energy_above_hull_meV_per_atom": 258, "band_gap_eV": 2.53, "magnetic_order": "none"}, "notes_on_the_results": {"notes": ["Spin–orbit coupling doesn't change the gap in r²SCAN on this structure, and so is taken not to change HSE06's.", "The remaining notes are on the crystal's structure and ground state.", "Its volume ends 7% smaller than in the measured structure from which it began. The calculation leaves out thermal and zero-point expansion."]}, "run_times": {"this_property": ["HSE06 single point with band energies (64 atoms, 18 k-points, bands at 7 k-points): 34 s on 32 vCPUs (Intel Xeon).", "r²SCAN single point, 2 runs (64 atoms): 12 s (75 k-points) and 19 s (18 k-points) on 16 vCPUs.", "r²SCAN single point with band energies, 3 runs (64 atoms, 18 k-points): from 6 s (bands at 15 k-points) to 26 s (bands at 51 k-points) on 16 vCPUs, summing to 51 s.", "r²SCAN+SOC single point with band energies (64 atoms, 18 k-points, with a search for the band edges over many further k-points): 18 s on 16 vCPUs (AMD EPYC).", "Together these used 45 vCPU-minutes.", "Of these, the runs added for a study of the band edges with spin–orbit coupling (methods run: r²SCAN, r²SCAN+SOC) used 27 vCPU-minutes.", "A calculation may also rest on runs that weren't added for it."]}}